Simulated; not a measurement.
{"material": "amorphous Zr₅₃Ti₄₇ oxide", "nominal_atomic_percent": {"O": 66.67, "Ti": 15.67, "Zr": 17.67}, "how_its_cells_were_made": "The learned potential PET-MAD-S 1.6 cooled 6 melts of about 102 atoms (starting temperature 3300 to 4000 K) at 73 to 89 K/ps, with its pressure corrected to DFT's, to 45% of their starting temperature, and then to 300 K in a few ps. VASP, in r²SCAN+rVV10 without spin, then relaxed each glass's atoms and volume at 0 K. Springs kept the hot anions from pairing. So fast a quench leaves more disorder than a real glass has, and the composition may really crystallise or unmix.", "cell": "Number 6 of 6. One cell's values scatter about the glass's.", "atoms_in_the_cell": {"O": 68, "Ti": 16, "Zr": 18}, "structure": {"method": "A learned potential's quench, last relaxed in r²SCAN+rVV10 by our DFT code.", "cubic_cell_side_angstrom": 10.875, "positions_angstrom": {"O": [[5.99, 8.18, 4.93], [9.57, 10.68, 1.84], [1.08, 0.87, 1.64], [5.98, 0.36, 0.71], [3.82, 6.7, 5.26], [8.17, 1.83, 2.31], [0.62, 5.3, 9.77], [0.41, 6.39, 7.15], [3.28, 9.79, 1.04], [5.9, 0.58, 3.23], [0.95, 9.2, 2.89], [0.97, 8.95, 0.37], [3.92, 3.55, 4.62], [6.26, 2.28, 5.64], [0.41, 6.49, 1.85], [9.09, 8.68, 10.57], [0.07, 1.65, 3.78], [6.12, 4.39, 8.74], [9.21, 8.74, 3.65], [8.01, 8.16, 7.98], [4.6, 10.68, 5.75], [3.22, 0.77, 10.27], [3.59, 9.13, 3.45], [0.48, 2.93, 0.43], [10.58, 1.18, 6.87], [2.82, 5.69, 7.26], [2.08, 8.41, 5.98], [2.48, 10.67, 8.0], [6.13, 3.32, 3.12], [5.11, 1.52, 8.34], [4.78, 7.85, 1.55], [8.02, 6.47, 5.33], [5.38, 7.01, 7.39], [3.85, 5.71, 9.51], [2.89, 6.18, 2.78], [9.83, 3.05, 9.05], [8.62, 0.56, 9.78], [2.89, 1.81, 6.12], [8.61, 0.37, 4.94], [6.31, 7.07, 10.09], [5.92, 5.81, 3.72], [4.34, 8.73, 9.3], [7.52, 2.36, 8.24], [10.58, 4.09, 2.65], [8.31, 5.24, 3.13], [6.92, 9.09, 2.51], [8.89, 4.53, 0.39], [4.42, 2.57, 1.55], [10.21, 10.1, 8.41], [8.95, 3.21, 5.27], [2.77, 7.3, 10.85], [8.68, 5.46, 8.24], [10.2, 8.58, 6.26], [1.48, 8.43, 8.62], [5.05, 5.21, 1.01], [0.52, 6.89, 4.4], [6.14, 4.74, 6.19], [6.86, 2.68, 0.02], [2.64, 3.2, 9.97], [2.32, 3.82, 2.26], [4.13, 3.58, 7.42], [1.61, 4.75, 4.96], [8.75, 7.17, 1.7], [1.54, 3.29, 7.71], [0.74, 10.4, 5.05], [0.83, 1.32, 9.33], [6.7, 9.92, 9.11], [3.03, 0.91, 3.39]], "Ti": [[0.77, 3.53, 9.5], [6.02, 2.91, 7.34], [1.26, 5.18, 3.04], [10.09, 1.22, 8.68], [9.81, 1.64, 5.29], [6.27, 2.09, 1.66], [1.71, 6.49, 5.88], [6.0, 8.19, 8.75], [4.72, 6.7, 0.14], [9.53, 5.46, 1.75], [2.67, 3.62, 6.11], [4.7, 5.31, 8.03], [8.63, 9.53, 9.16], [10.83, 8.64, 4.54], [1.4, 0.22, 3.37], [5.58, 6.47, 5.45]], "Zr": [[10.23, 2.1, 1.87], [4.3, 4.45, 2.7], [4.01, 8.88, 5.3], [8.0, 10.73, 3.14], [9.16, 6.84, 6.95], [8.06, 4.08, 9.48], [7.28, 4.11, 4.58], [2.61, 9.63, 9.96], [5.04, 9.85, 2.02], [2.96, 1.75, 8.41], [0.87, 9.85, 7.1], [4.56, 1.49, 4.71], [1.91, 6.52, 8.99], [2.43, 8.01, 1.85], [10.16, 8.76, 1.39], [2.53, 2.16, 0.82], [6.58, 0.99, 9.69], [7.57, 7.25, 3.38]]}}, "density": {"method": "The volume that VASP's r²SCAN+rVV10 gave after the learned potential's quench.", "known_error": "It was 4% from the measured density (root mean square) in 45 oxide glasses and dense films.", "g_per_cm3": 4.51}, "thermal_conductivity": {"method": "Calculated by the harmonic theory of Allen and Feldman, in r²SCAN+rVV10 without spin, by our plane-wave PAW DFT code. That relaxed the cell's atoms again at its volume, to 0.003 eV/Å, and found its force constants by perturbation theory, at 500 eV and Γ. They were interpolated to 4×4×4 wavevectors, with the long-ranged forces of the Born charges. A mode's diffusivity sums its couplings to the others by the heat flux, and we gave that sum's delta function a Gaussian's standard deviation of 1.2 meV, which is four spacings of the lower half of the modes. The modes have Bose–Einstein statistics, and the structure is frozen at every temperature. Anharmonicity, the long free paths of sound waves, any electrons' heat and a film's interfaces are left out.", "known_error": "It usually reads low, and it failed its check on films. For about 55 bulk oxide glasses at room temperature, it gave a median 0.8 of the measured value, and 0.65 to 1.1 for eight in ten. About a quarter of those were measured as diffusivities, which we multiplied by our own heat capacities. For 19 oxide and nitride films the median was 0.8 too, but that range was 0.5 to 1.6, and it predicted the changes between one laboratory's films no better than assuming none. In–Zn and In–Ga–Zn oxides read 0.45 to 0.75, and no oxide of Hf or Zr could be checked. Other temperatures are nearly unchecked, and the cold values can be much lower still, as Si₃N₄'s was at 100 K.", "at_300_k_w_per_m_k": 1.01, "along_x_y_and_z_at_300_k_w_per_m_k": [1.01, 1.03, 0.997], "by_temperature_w_per_m_k": {"100 K": 0.482, "150 K": 0.684, "200 K": 0.831, "250 K": 0.937, "300 K": 1.01, "400 K": 1.11, "500 K": 1.16, "600 K": 1.19}}, "dielectric_response": {"method": "Perturbation theory in r²SCAN+rVV10 by our DFT code, on a shifted 2×2×2 mesh, with the ions' part from the harmonic modes at Γ. One soft mode can dominate that part in a cell.", "known_error": "These weren't themselves checked against measurements. In 356 oxide cells both constants were a median 2% above those of a method in VASP, whose static constant erred by about 25% against measured oxides. That one was 1.6 to 1.8 times too high for five of nine films with much La or Zr, and only 0.4 to 0.6 of the four highest measured constants, those of Nb₂O₅, SrTa₂O₆, LaLuO₃ and a bismuth borate.", "electronic_dielectric_constant": 4.76, "static_dielectric_constant": 21.7, "mean_born_charges_e": {"O": -2.55, "Ti": 4.8, "Zr": 5.36}}, "run_times": ["r²SCAN+rVV10 relaxation, perturbation theory with a field and Allen–Feldman sums in our DFT code (102 atoms): 575 s on 16 vCPUs (AMD EPYC)."]}